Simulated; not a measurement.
{"formula": "Gd2VO4(PO4)", "space_group": "I-4m2", "property": "orbital make-up of the electronic states", "method": {"name": "r²SCAN, with Löwdin's projections of the states", "program": "our DFT code", "known_error": "In our tests on 61 crystals, our DFT code and VASP agreed within 0.05 eV on a centre and 1 point on a share nine times in ten, but another choice of orbitals often changes a share by 10 to 60% of itself, and typically moves a centre by 0.1 eV, or by 0.3 for an early metal's d and 0.7 for a metal's p."}, "notes": ["Our DFT code projects the states on free atoms' orbitals, made orthogonal by Löwdin's method, and our own script averages over energy, so counts and shares are approximate.", "A shell's centre is the mean energy of the middle 80% of its filled states, over all its element's atoms, and its marks are the means around their 10% and 90% points. Its count includes its share of the bonds, so a formally empty shell has one too.", "What a shell has below the lowest energy that is counted, as in the 2s bands of N, O and F, is left out, so its count can be short.", "r²SCAN puts Gd's filled 4f states about 3 eV too high, and its empty ones too low.", "Energies are from the valence-band top, and states are counted down to −12 eV. A shell may have gaps between its marks, so its centre is a mean and needn't be a level. Weight in a distant band can pull a mark far out, and the centre too.", "The shares of the highest filled and the lowest empty state are means over any states that are degenerate with them. Those within 0.3 eV can differ, since a flatter band nearby can outweigh that state.", "The rest of the states lies in shells that aren't named, such as most elements' outer s, or in no orbital, as between the atoms. Most metals' empty p shells aren't projected on, so their neighbours' counts and shares take in part of that weight.", "The d shell of Gd is wide enough to take in part of the neighbours' states, so its weight in the filled states can be too high.", "These states are calculated without spin–orbit coupling, which would split Gd 4f.", "The remaining notes are on the crystal's structure and ground state.", "In a wide-gap oxide of Ti, V, Nb, Ta, Mo or W, the gap in r²SCAN is typically 0 to 15% below the measured edge of absorption, by our tests.", "r²SCAN can choose the wrong magnetic order, or give one to a crystal that really has none."], "caution": "The crystal's structure or ground state is in some doubt; see the notes after the results.", "structure": {"cell": {"a": 7.114, "c": 6.219}, "sites": [["Gd", "2a", 0, 0, 0], ["Gd", "2c", 0, 0.5, 0.25], ["V", "2b", 0, 0, 0.5], ["P", "2d", 0, 0.5, 0.75], ["O", "8i", 0.183, 0, 0.6762], ["O", "8i", 0.329, 0, 0.096]], "relaxed_in": "r²SCAN", "starting_structure": "a calculated one, made by putting other elements into a structure from the Materials Project or the Crystallography Open Database and relaxing it with the learned potential PET-OMat"}, "values": {"filled_shells": {"Gd 5d": {"electrons_per_atom": 1.1, "centre_eV": -2.94, "lower_mark_eV": -5.2, "upper_mark_eV": -1.1}, "Gd 4f": {"electrons_per_atom": 7.1, "centre_eV": -2.11, "lower_mark_eV": -2.6, "upper_mark_eV": -1.4}, "V 3d": {"electrons_per_atom": 2.9, "centre_eV": -3.37, "lower_mark_eV": -4.1, "upper_mark_eV": -2.1}, "P 3p": {"electrons_per_atom": 1.0, "centre_eV": -4.77, "lower_mark_eV": -5.2, "upper_mark_eV": -2.7}, "O 2p": {"electrons_per_atom": 4.9, "centre_eV": -2.28, "lower_mark_eV": -4.7, "upper_mark_eV": -0.5}}, "shares_within_0.3_eV_of_the_valence_band_top_percent": {"O 2p": 96, "Gd 4f": 2, "Gd 5d": 1, "the rest": 1}, "shares_within_0.3_eV_of_the_conduction_band_bottom_percent": {"V 3d": 66, "O 2p": 20, "Gd 5d": 10, "Gd 4f": 2, "the rest": 1}, "shares_of_the_highest_filled_state_percent": {"O 2p": 99, "Gd 4f": 1, "the rest": 1}, "shares_of_the_lowest_empty_state_percent": {"V 3d": 67, "Gd 5d": 17, "O 2p": 16, "the rest": 1}}, "ground_state": {"method": "r²SCAN", "program": "our DFT code", "energy_above_hull_meV_per_atom": 6, "magnetic_order": "ferrimagnetic", "kind_of_order_is_decided_in_this_method": false}, "notes_on_the_results": {"notes": ["The remaining notes are on the crystal's structure and ground state.", "The magnetic order is undecided, since the lowest states are too close to rank with confidence. Its opposed Gd moments are equal, as in an antiferromagnet, and it counts as ferrimagnetic only because no symmetry relates their sites."]}, "run_times": {"this_property": ["Our DFT code, r²SCAN single point with density of states (12 atoms, 6×6×6 k-mesh, 12×12×12 k-mesh for the density of states, spin-polarised): 98 s on 16 vCPUs (Intel Xeon)."]}}